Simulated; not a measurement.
{"formula": "C10H8Cl2N2S2Si", "space_group": "P-1", "property": "spin–orbit splittings at the band edges", "method": {"name": "r²SCAN with spin–orbit coupling", "program": "dft", "known_error": "In our tests on 11 semiconductors with no atom heavier than tellurium, r²SCAN's split-off energies were typically 5% under the measured ones (in Carrier and Wei, arXiv:cond-mat/0403409), while its gaps are usually too narrow, and its spin splittings have had only one test against measurement (Sakano et al., arXiv:1205.3005)."}, "notes": ["The bands, and so the gap, were made self-consistent with spin–orbit coupling, with no atom moved.", "The crystal has an inversion, which with time reversal keeps every level twofold, so no band's spins are split.", "Coordinates of k are in the reciprocal axes of the conventional cell.", "The remaining notes are on the crystal's structure and ground state.", "In a crystal of molecules, the gap in r²SCAN+rVV10 was typically 35 to 45% narrower than by G₀W₀ in our tests."], "structure": {"cell": {"a": 6.963, "b": 8.034, "c": 12.055, "alpha": 83.22, "beta": 87.16, "gamma": 67.05}, "sites": [["N", "2i", 0.1698, 0.2041, 0.386], ["N", "2i", 0.3242, 0.0735, 0.1872], ["H", "2i", 0.1972, 0.9682, 0.4854], ["H", "2i", 0.2093, 0.0052, 0.9303], ["H", "2i", 0.21, 0.3168, 0.9177], ["H", "2i", 0.2734, 0.5575, 0.4495], ["H", "2i", 0.3288, 0.058, 0.6487], ["H", "2i", 0.3665, 0.3579, 0.6287], ["H", "2i", 0.4885, 0.6233, 0.1703], ["H", "2i", 0.4748, 0.2462, 0.136], ["Si", "2i", 0.0481, 0.2096, 0.2438], ["C", "2i", 0.1881, 0.3672, 0.3731], ["C", "2i", 0.2178, 0.0956, 0.4823], ["C", "2i", 0.2615, 0.4261, 0.4598], ["C", "2i", 0.2909, 0.1469, 0.5713], ["C", "2i", 0.3128, 0.3136, 0.5593], ["C", "2i", 0.3245, 0.9034, 0.1996], ["C", "2i", 0.34, 0.0331, 0.894], ["C", "2i", 0.3407, 0.2077, 0.8853], ["C", "2i", 0.4914, 0.758, 0.1621], ["C", "2i", 0.4876, 0.1067, 0.1421], ["S", "2i", 0.0944, 0.9113, 0.2642], ["S", "2i", 0.0989, 0.4728, 0.2418], ["Cl", "2i", 0.0822, 0.7205, 0.9242], ["Cl", "2i", 0.261, 0.7059, 0.6765]], "relaxed_in": "r²SCAN+rVV10", "starting_structure": "a measured one from the Crystallography Open Database"}, "values": {"r²SCAN_gap_without_the_coupling_eV": 2.74, "r²SCAN_gap_with_the_coupling_eV": 2.73, "valence_top_at": "near k = (0.04, 0, −0.21)", "conduction_bottom_at": "near k = (−0.33, 0.08, 0.08)", "valence_spin_splitting_meV": 0, "valence_spin_splitting_coefficient_α_eV_Å": 0, "conduction_spin_splitting_meV": 0, "conduction_spin_splitting_coefficient_α_eV_Å": 0}, "ground_state": {"method": "r²SCAN+rVV10", "program": "dft", "energy_above_hull_meV_per_atom": 245, "magnetic_order": "none"}, "notes_on_the_results": {"notes": ["Without the coupling, neither edge is a threefold level that lies clear of the other bands, so no split-off energy is given."]}, "run_times": {"this_property": ["r²SCAN single point, 2 runs (50 atoms): 9 s (18 k-points) and 41 s (80 k-points) on 16 vCPUs (Intel Xeon).", "r²SCAN single point with band energies, 3 runs (50 atoms, 18 k-points): from 13 s (bands at 53 k-points) to 28 s (bands at 15 k-points) on 16 vCPUs, summing to 59 s.", "r²SCAN+SOC single point with band energies (50 atoms, 18 k-points, with a search for the band edges over many further k-points): 48 s on 16 vCPUs (Intel Xeon).", "Together these used 42 vCPU-minutes."]}}